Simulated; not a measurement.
{"formula": "Zr2MoRu", "space_group": "P4/mmm", "property": "orbital make-up of the electronic states", "method": {"name": "r²SCAN, with Löwdin's projections of the states", "program": "our DFT code", "known_error": "In our tests on 61 crystals, our DFT code and VASP agreed within 0.05 eV on a centre and 1 point on a share nine times in ten, but another choice of orbitals often changes a share by 10 to 60% of itself, and typically moves a centre by 0.1 eV, or by 0.3 for an early metal's d and 0.7 for a metal's p."}, "notes": ["Our DFT code projects the states on free atoms' orbitals, made orthogonal by Löwdin's method, and our own script averages over energy, so counts and shares are approximate.", "A shell's centre is the mean energy of the middle 80% of its filled states, over all its element's atoms, and its marks are the means around their 10% and 90% points. Its count includes its share of the bonds, so a formally empty shell has one too.", "Energies are from the Fermi level, and states are counted down to −12 eV, or −17 for Zr 4d and Mo 4d. A shell may have gaps between its marks, so its centre is a mean and needn't be a level. Weight in a distant band can pull a mark far out, and the centre too.", "Densities of states are of both spins, and are converged to about 5%, except beside narrow peaks and in dips. Those at the Fermi level are averaged over about 0.1 eV, so beside a steep edge they take in its tail.", "The rest of the states lies in shells that aren't named, such as most elements' outer s, or in no orbital, as between the atoms. Most metals' empty p shells aren't projected on, so their neighbours' counts and shares take in part of that weight."], "values": {"filled_shells": {"Zr 4d": {"electrons_per_atom": 3.0, "centre_eV": -2.03, "lower_mark_eV": -3.6, "upper_mark_eV": -0.4}, "Mo 4d": {"electrons_per_atom": 5.4, "centre_eV": -1.5, "lower_mark_eV": -3.2, "upper_mark_eV": -0.3}, "Ru 4d": {"electrons_per_atom": 7.4, "centre_eV": -2.31, "lower_mark_eV": -3.6, "upper_mark_eV": -0.9}}, "states_at_the_fermi_level_per_eV_per_atom": 0.78, "mean_states_per_eV_per_atom_in_ranges_from_the_fermi_level": {"−1.5 to 0 eV": 1.25, "−0.3 to 0 eV": 0.92, "0 to 0.3 eV": 0.88, "0 to 1.5 eV": 0.52}, "shares_at_the_fermi_level_percent": {"Mo 4d": 39, "Zr 4d": 30, "Ru 4d": 15, "the rest": 16}, "states_at_the_fermi_level_per_eV_per_atom_of_its_element": {"Zr 4d": 0.48, "Mo 4d": 1.21, "Ru 4d": 0.46}}, "structure": {"cell": {"a": 3.281, "c": 6.663}, "sites": [["Zr", "2g", 0, 0, 0.2548], ["Mo", "1c", 0.5, 0.5, 0], ["Ru", "1d", 0.5, 0.5, 0.5]], "relaxed_in": "r²SCAN", "starting_structure": "a calculated one from the Alexandria database"}, "ground_state": {"method": "r²SCAN", "program": "our DFT code", "energy_above_hull_meV_per_atom": 98, "magnetic_order": "none"}, "notes_on_the_results": {"notes": ["Within 1.5 eV of the Fermi level the density of states, per eV and atom and averaged over about 0.1 eV, is highest (1.42) at −1.40 eV. Within 1.5 eV of the Fermi level it is lowest (0.26) at +0.80 eV."]}, "run_times": {"this_property": ["Our DFT code, r²SCAN single point with density of states (4 atoms, 726 k-points, 4,000-point k-mesh for the density of states): 15 s on 4 vCPUs (AMD EPYC)."]}}